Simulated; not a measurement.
{"formula": "NbVSi", "space_group": "Pnma", "property": "orbital make-up of the electronic states", "method": {"name": "r²SCAN, with Löwdin's projections of the states", "program": "our DFT code", "known_error": "In our tests on 61 crystals, our DFT code and VASP agreed within 0.05 eV on a centre and 1 point on a share nine times in ten, but another choice of orbitals often changes a share by 10 to 60% of itself, and typically moves a centre by 0.1 eV, or by 0.3 for an early metal's d and 0.7 for a metal's p."}, "notes": ["Our DFT code projects the states on free atoms' orbitals, made orthogonal by Löwdin's method, and our own script averages over energy, so counts and shares are approximate.", "A shell's centre is the mean energy of the middle 80% of its filled states, over all its element's atoms, and its marks are the means around their 10% and 90% points. Its count includes its share of the bonds, so a formally empty shell has one too.", "Energies are from the Fermi level, and states are counted down to −17 eV. A shell may have gaps between its marks, so its centre is a mean and needn't be a level. Weight in a distant band can pull a mark far out, and the centre too.", "Densities of states are of both spins, and are converged to about 5%, except beside narrow peaks and in dips. Those at the Fermi level are averaged over about 0.1 eV, so beside a steep edge they take in its tail.", "The rest of the states lies in shells that aren't named, such as most elements' outer s, or in no orbital, as between the atoms. Most metals' empty p shells aren't projected on, so their neighbours' counts and shares take in part of that weight."], "structure": {"cell": {"a": 6.535, "b": 3.397, "c": 7.916}, "sites": [["Nb", "4c", 0.0465, 0.25, 0.1686], ["V", "4c", 0.1291, 0.25, 0.5604], ["Si", "4c", 0.2526, 0.25, 0.862]], "relaxed_in": "r²SCAN", "starting_structure": "a calculated one from the Open Quantum Materials Database"}, "values": {"filled_shells": {"Nb 4d": {"electrons_per_atom": 4.4, "centre_eV": -2.57, "lower_mark_eV": -6.0, "upper_mark_eV": -0.8}, "V 3d": {"electrons_per_atom": 4.0, "centre_eV": -1.85, "lower_mark_eV": -4.3, "upper_mark_eV": -0.6}, "Si 3p": {"electrons_per_atom": 2.9, "centre_eV": -3.63, "lower_mark_eV": -5.4, "upper_mark_eV": -1.9}}, "states_at_the_fermi_level_per_eV_per_atom": 0.38, "mean_states_per_eV_per_atom_in_ranges_from_the_fermi_level": {"−1.5 to 0 eV": 0.69, "−0.3 to 0 eV": 0.39, "0 to 0.3 eV": 0.41, "0 to 1.5 eV": 0.71}, "shares_at_the_fermi_level_percent": {"V 3d": 49, "Nb 4d": 42, "Si 3p": 4, "the rest": 5}, "states_at_the_fermi_level_per_eV_per_atom_of_its_element": {"Nb 4d": 0.48, "V 3d": 0.56, "Si 3p": 0.05}}, "ground_state": {"method": "r²SCAN", "program": "our DFT code", "energy_above_hull_meV_per_atom": 0, "magnetic_order": "none"}, "notes_on_the_results": {"notes": ["Within 1.5 eV of the Fermi level the density of states, per eV and atom and averaged over about 0.1 eV, is highest (1.14) at −1.15 eV. It stays above half of that from −2.23 to −0.68 eV, which reaches beyond those 1.5 eV. Within 1.5 eV of the Fermi level it is lowest (0.32) at −0.40 eV."]}, "run_times": {"this_property": ["Our DFT code, r²SCAN single point with density of states (12 atoms, 330 k-points, 1,710-point k-mesh for the density of states): 25 s on 16 vCPUs (AMD EPYC)."]}}